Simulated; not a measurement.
{"formula": "C4H16I4N2O2Pb", "space_group": "P2_1/c", "property": "Bader charges", "method": {"name": "r²SCAN+rVV10, with Bader's analysis of the density", "program": "our DFT code", "known_error": "In our tests on over 100 crystals, our DFT code's and VASP's mean charges of an element differed by 0.01 e in the median, and by about 0.3 e at most, in perchlorates, where our DFT code's match a calculation with all the electrons."}, "notes": ["Sites are numbered by element in the order of the structure's list, and are given only where an element's atoms differ by 0.05 e or more.", "A Bader charge is not an oxidation state: in a salt it's usually smaller, and in an alloy it also counts how the atoms share the space.", "Our own script averages the atoms' charges, and gives any maximum of the density on a bond between two like atoms of a non-metal or metalloid to those atoms.", "The values leave out spin–orbit coupling.", "The remaining notes are on the crystal's structure and ground state.", "The gap in r²SCAN+rVV10 is typically 20 to 30% too narrow, by our tests.", "With spin–orbit coupling a gap in r²SCAN+rVV10 is usually too narrow, so it needn't be nearer the real one than the gap without."], "caution": "The crystal's structure or ground state is in some doubt; see the notes after the results.", "values": {"mean_charges_e": {"N": -1.12, "H": 0.28, "Pb": 1.01, "C": 0.39, "O": -1.17, "I": -0.62}, "charges_of_unlike_sites_e": {"H1": 0.46, "H2": 0.46, "H3": 0.08, "H4": 0.04, "H5": 0.5, "H6": 0.04, "H7": 0.07, "H8": 0.58, "C1": 0.28, "C2": 0.5}, "mean_basin_volumes_Å3": {"N": 12.9, "H": 4.8, "Pb": 26.5, "C": 7.8, "O": 16.5, "I": 50.7}}, "structure": {"cell": {"a": 10.097, "b": 8.972, "c": 8.88, "beta": 100.34}, "sites": [["N", "4e", 0.2829, 0.0763, 0.4768], ["H", "4e", 0.2064, 0.0097, 0.4215], ["H", "4e", 0.2507, 0.1854, 0.4734], ["H", "4e", 0.2497, 0.0579, 0.7033], ["H", "4e", 0.2617, 0.6973, 0.1034], ["H", "4e", 0.3624, 0.0737, 0.4187], ["H", "4e", 0.3881, 0.6671, 0.2667], ["H", "4e", 0.4189, 0.0928, 0.6832], ["H", "4e", 0.4555, 0.7241, 0.5426], ["Pb", "2a", 0, 0, 0], ["C", "4e", 0.3283, 0.029, 0.639], ["C", "4e", 0.3543, 0.6359, 0.1468], ["O", "4e", 0.4543, 0.6685, 0.0565], ["I", "4e", 0.0237, 0.6998, 0.8058], ["I", "4e", 0.3188, 0.0415, 0.0733]], "relaxed_in": "r²SCAN+rVV10", "starting_structure": "a measured one from the Crystallography Open Database"}, "ground_state": {"method": "r²SCAN+rVV10", "program": "our DFT code", "energy_above_hull_meV_per_atom": 86, "magnetic_order": "none"}, "notes_on_the_results": {"notes": ["The remaining notes are on the crystal's structure and ground state.", "The ground state's band edges weren't searched for again with spin–orbit coupling, so its gap with that may be too wide."]}, "run_times": {"this_property": ["Our DFT code, r²SCAN+rVV10 single point with Bader charges (58 atoms, 54 k-points): 31 s on 16 vCPUs (AMD EPYC)."]}}